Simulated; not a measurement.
{"formula": "AgV2S4", "space_group": "P3m1", "property": "relaxed structure and formation energy", "method": {"name": "r²SCAN+rVV10", "program": "dft", "known_error": "On layered crystals in our tests, it missed measured formation enthalpies by 0.08 eV per atom and volumes by 1.9% on average. Its competing phases and elements may have used any of our builds. Put on one zero, their energies agreed within 0.13 meV per atom in nine of ten, but about one magnetic run in fifty ended in another state."}, "notes": ["A learned potential took the relaxation's first steps, and DFT finished it. No distortion of lower symmetry was looked for, except any that an order of spins or orbitals brings, so the crystal may be unstable against one.", "The hull is built from a list of measured and predicted phases of these elements, in the same method. Most of those were relaxed by a learned potential and then loosely by DFT, which in a few left the potential's cell as it was.", "In our tests the cohesive energies of 22 transition metals missed by 0.4 eV per atom on average, and a compound carries its elements' errors in proportion.", "The states at the Fermi level are averaged over about 0.1 eV.", "A label such as V1 counts that element's sites, in the structure's order.", "The formation energy is relative to fcc Ag, bcc V and orthorhombic S₈.", "Without a U, r²SCAN+rVV10 can turn an insulating sulfide or selenide with moments into a metal, as r²SCAN did GaV₄S₈ in our tests, though most such metals had no gap in HSE06 either.", "r²SCAN+rVV10 can give a metal moments that are too large, or that the real one lacks, and can choose the wrong order."], "values": {"formation_energy_eV_per_atom": -0.898, "energy_above_hull_meV_per_atom": 36, "cohesive_energy_eV_per_atom": 4.52, "band_gap_eV": 0.0, "states_at_fermi_level_per_eV_per_atom": 0.3, "unenhanced_sommerfeld_coefficient_mJ_per_K2_per_mol_of_atoms": 0.71, "density_g_per_cm3": 4.72, "volume_Å3_per_atom": 16.98, "magnetic_order": "antiferromagnetic", "kind_of_order_is_decided_in_this_method": true, "net_moment_μB_per_formula_unit": 0.0, "dimensions_of_bonding": 2, "is_polar": true, "nearest_neighbours_Å": {"V–S": 2.34, "Ag–S": 2.41}, "neighbours": {"Ag": "4 S (1 at 2.41 and 3 at 2.72 Å) [AgS₄, with angles of 73 and 137°]", "V1 and V2": "6 S at 2.34 to 2.38 Å and 6 V at 3.23 Å [VS₆ trigonal prism]", "S1 and S4": "3 V at 2.34 Å", "S2": "3 V at 2.36 Å and 1 Ag at 2.41 Å", "S3": "3 V at 2.38 Å and 3 Ag at 2.72 Å"}, "shortest_distances_of_other_pairs_Å": {"Ag–Ag": 3.23, "Ag–V": 3.46}, "lowest_mixture_of_other_formulas": [{"formula": "V5S8", "space_group": "C2/m", "share_of_atoms": 0.619, "formation_energy_eV_per_atom": -1.218, "structure_is_from": "the Materials Project"}, {"formula": "Ag3VS4", "space_group": "Pmn2_1", "share_of_atoms": 0.381, "formation_energy_eV_per_atom": -0.471, "structure_is_from": "our own calculations"}], "energy_above_that_mixture_meV_per_atom": 36}, "structure": {"cell": {"a": 3.227, "c": 13.176}, "sites": [["Ag", "1a", 0, 0, 0], ["V", "1a", 0, 0, 0.2622], ["V", "1b", "1/3", "2/3", 0.7069], ["S", "1a", 0, 0, 0.5989], ["S", "1a", 0, 0, 0.8168], ["S", "1b", "1/3", "2/3", 0.15], ["S", "1b", "1/3", "2/3", 0.3702]], "relaxed_in": "r²SCAN+rVV10", "before_relaxation": {"source": "a calculated one, made by putting other elements into a structure from the Materials Project or the Crystallography Open Database and relaxing it with the learned potential PET-OMat", "space_group": "P3m1", "cell": {"a": 3.212, "c": 13.986}, "sites": [["Ag", "1a", 0, 0, 0], ["V", "1a", 0, 0, 0.2523], ["V", "1b", "1/3", "2/3", 0.7207], ["S", "1a", 0, 0, 0.6166], ["S", "1a", 0, 0, 0.8255], ["S", "1b", "1/3", "2/3", 0.1461], ["S", "1b", "1/3", "2/3", 0.3556]]}}, "notes_on_the_results": {"notes": ["Through its 4 S, Ag shares a face with 1 V, and corners with 6 Ag (Ag–S–Ag 73°) and 9 V. Through its 6 S, V1 shares a face with 1 Ag, edges with 6 V, and corners with 6 Ag. Through its 6 S, V2 shares edges with 6 V, and corners with 3 Ag.", "The strongest bonds, judged by their lengths, form layers, and the shortest contact between those is S–S at 3.54 Å.", "Another structure of this formula, one built by analogy with a form of AgCr₂S₄, in space group I4_1/amd, lies 3 meV per atom above the crystal, which counts as a tie, and its volume is about 9% larger.", "In its magnetic order, a distortion strains the crystal by up to 0.6% and shifts atoms by up to 0.05 Å, which is averaged out in the structure that is given. Before that averaging, V2 has 6 S (2 at 2.33, 3 at 2.36 and 1 at 2.37 Å)."]}, "run_times": {"relaxation_and_ground_state": ["r²SCAN+rVV10 single point, 4 runs (7 atoms): from 7 s (288 k-points, light settings) to 14 s (288 k-points, spin-polarised, light settings) on 4 vCPUs (AMD EPYC), summing to 41 s.", "r²SCAN+rVV10 single point, 10 runs (spin-polarised, light settings): from 8 s (14 atoms, 144 k-points) to 59 s (28 atoms, 72 k-points) on 16 vCPUs (AMD EPYC), summing to 4.3 min.", "r²SCAN+rVV10 relaxation, 4 runs (spin-polarised): from 17 s (7 atoms, 432 k-points, 7 steps) to 32 s (14 atoms, 160 k-points, 7 steps) on 16 vCPUs (AMD EPYC), summing to 96 s.", "r²SCAN+rVV10 single point with band energies (14 atoms, 360 k-points, bands at 266 k-points, spin-polarised): 45 s on 16 vCPUs (AMD EPYC).", "Together these used 1.8 vCPU-hours."]}}